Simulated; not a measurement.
{"formula": "Na4CuPt3O8", "space_group": "C2/m", "property": "band gap", "method": {"name": "HSE06, without phonons or spin–orbit coupling, but for the values that name the coupling", "program": "dft", "known_error": "In our tests on nine magnetic oxides of copper, HSE06's gap was always wider than the measured one, by 1.4 eV on average."}, "notes": ["Excitations within a partly filled d shell can absorb light far below this gap.", "That is with the moments along c, and is only an estimate, since a magnet's band edges may be other states in the two methods.", "The remaining notes are on the crystal's structure and ground state.", "r²SCAN binds monovalent Cu in oxides too weakly against divalent Cu and the metal, by about 0.1 eV for each Cu atom in our test against measurement. So it makes Cu₂O unstable against CuO and Cu, though the real one is stable.", "r²SCAN can choose the wrong magnetic order, or give one to a crystal that really has none."], "values": {"band_gap_eV": 2.67, "gap_type": null, "least_direct_gap_eV": null, "band_gap_with_spin_orbit_eV": 2.59, "sizes_of_the_largest_moments_within_atomic_spheres_μB": {"Cu": 0.72}}, "structure": {"cell": {"a": 11.705, "b": 6.067, "c": 5.981, "beta": 116.91}, "sites": [["Na", "2a", 0, 0, 0], ["Na", "2b", 0, 0.5, 0], ["Na", "4f", 0.25, 0.25, 0.5], ["Cu", "2c", 0, 0, 0.5], ["Pt", "2d", 0, 0.5, 0.5], ["Pt", "4e", 0.25, 0.25, 0], ["O", "4i", 0.2128, 0, 0.1828], ["O", "4i", 0.2794, 0, 0.8073], ["O", "8j", 0.0596, 0.2441, 0.7461]], "relaxed_in": "r²SCAN", "starting_structure": "a calculated one from the Alexandria database"}, "ground_state": {"method": "r²SCAN", "program": "dft", "energy_above_hull_meV_per_atom": 43, "band_gap_eV": 0.89, "band_gap_with_spin_orbit_eV": 0.81, "magnetic_order": "antiferromagnetic"}, "notes_on_the_results": {"notes": ["Whether the gap is direct is left open, since the calculated cell, of 32 atoms, is nearly 4 copies of a smaller one, whose bands it folds together.", "The gap with spin–orbit coupling is HSE06's, less the 0.08 eV that the coupling takes from the gap in r²SCAN on this structure."]}, "run_times": {"this_property": ["HSE06 single point with band energies (32 atoms, 24 k-points, bands at 5 k-points, spin-polarised): 3.1 min on 16 vCPUs (Intel Xeon)."]}}